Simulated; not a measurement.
{"subject": "Diffusion of one Si adatom on TiN(111), with a full layer of F in the places of the next N", "series": ["Adatoms on TiN(111), with a full layer of F in the places of the next N, in which the adatom changes"], "substrate": "The cell has Ti₄₈F₁₂N₃₆O₁₂ and one adatom, in 10.35 × 10.35 Å at 120°, and is 24.9 Å high. The slab was cut from the bulk crystal, with 7 atomic layers, of which 4 are Ti. The lowest 3 are held at the bulk's places. A held layer of O covers its back. Its lattice constants are r²SCAN+rVV10's. The full, ordered layer is an idealised ending. The clean slab was relaxed in each semilocal method, also from one random shake, which found nothing lower by over 0.02 eV.", "method": {"r²SCAN+rVV10": "Plane-wave PAW in the DFT code, with a cutoff of 570 eV (the middle of a smooth one), 3 × 3 k-points centred on Γ, Gaussian smearing of 0.15 eV extrapolated to zero, and a dipole correction. Sites and saddles were run without spin, unless a test of each found a lower magnetic state. Each site and saddle is converged to 0.03 eV/Å on DFT's own forces, and each saddle's DFT curvature along its path is negative or nearly zero, unless a doubt says otherwise. Forces had an SCF tolerance of 1e-6 eV an atom, which is looser than the default. Each energy had the default, and the program's search for lower electronic states.", "rev-vdW-DF2": "Converged in the same way in the same cell, with a cutoff of 510 eV. r²SCAN+rVV10's points didn't give its barriers, so it had a search of its own, from those paths.", "RPBE": "Converged in the same way in the same cell, with a cutoff of 510 eV. r²SCAN+rVV10's points didn't give its barriers, so it had a search of its own, from those paths.", "search": "The learned potential PET-MAD-S v1.6.0, corrected to this case's 11 r²SCAN+rVV10 points, proposed the structures. From 6 unlike places it found 1 site and traced 2 paths between sites. Exchange with the surface's atoms isn't covered. Every energy here is DFT's, but which sites a saddle joins, and the stability of each point in other directions, rest on that corrected potential. Two uncorrected potentials also relaxed starts on and between the surface's caps, and gave no new low site.", "left_out": "The energies have no zero-point or thermal part, and no spin–orbit coupling. The cell is neutral, and the surface has no defects but those named."}, "known_errors": ["Against 87 measured barriers on flat faces, mostly of metals, r²SCAN+rVV10's median error is 26% (0.08 eV), more often too high than too low, which misses our mark of 20%. Between cases that share an adatom or a substrate and differ by over 0.1 eV, it has the right order in 169 of 186 pairs, with a mean error of 47% of the mean difference. The measurements have errors too, and those of different laboratories sometimes differ severalfold. Only 9 of them aren't on metals (Ge(001), Si(001), TiO2(110), graphene), and there the median error is 31% (0.09 eV), or 26% in PBEsol.", "Against 26 measured adsorption energies of metal atoms, nearly all on metals, r²SCAN+rVV10's median error is 26% (0.53 eV; always guessing the measured median gives 15%), and it binds too strongly in 21. That misses our mark of 10%.", "A harder search from other starts, begun on another potential, was made for 19 random cases of this sort (4 slower ones, on the less symmetric faces above all, had not ended, and may do worse). It changed 1 of 18 barriers by over 0.03 eV (+0.12 eV), and 3 more had a value in only one of the searches. Rearranged structures are only met by chance, and it met one over 0.1 eV below the usual search's lowest in 4 of those cases. In one its lowest site was 0.1 eV (3%) lower.", "Thicker or wider slabs of this sort weren't tried with an adatom."], "meanings": "An adsorption energy is from the clean slab and the free atom, and is negative where the atom binds. A barrier for hopping is the highest saddle on the lowest route that was found from the adatom's lowest site to a copy of it, less that site's energy. A structure counts as rearranged, and not as a site, if an atom of the slab has left its place, or if the adatom lies over 2 Å below where it would touch the slab from above (by covalent radii). The capping F isn't counted in that height, so a site may lie between the caps or under them. At a site no such F has come off the slab.", "doubts": ["Some of these results are doubtful; see the notes after them."], "energies_eV": {"barrier for hopping, in the easiest direction": {"rev-vdW-DF2": 0.198}, "barrier for hopping, in any other direction": {"rev-vdW-DF2": 0.198}, "adsorption energy": {"r²SCAN+rVV10": -1.676, "rev-vdW-DF2": -0.422}, "adsorption energy in the rearranged structure": {"r²SCAN+rVV10": -2.833}}, "not_found": ["r²SCAN+rVV10 has no barrier for hopping in the easiest direction, as the paths that were tried lead down into a rearranged structure.", "RPBE has no barrier for hopping in the easiest direction, as the starts that were followed sank or reacted on the learned potential. That is no proof that DFT has no site on the surface."], "agreement_between_methods": ["They agree on the sign of each energy that more than one of them gives."], "sites_and_saddles_in_r²SCAN+rVV10": {"lowest site": {"nearest_neighbours_A": "1 F at 1.73, 1 Ti at 2.48, 2 Ti at 2.82", "height_over_the_clean_slab's_outermost_atom_A": 1.01, "most_displaced_atom_of_the_slab": "F, by 1.40 Å, with its neighbours 1 Si at 1.73, 1 Ti at 2.30, 1 Ti at 2.31 Å", "adatom's_Bader_charge_e": 0.21, "adatom's_Hirshfeld_moment_muB": 0.0, "change_in_the_work_function_eV": 0.24, "atoms_around_the_adatom_A": "Si 0.00 0.00 0.00; F 1.70 0.00 -0.30; Ti -1.14 0.00 -2.20; Ti 1.29 1.39 -2.09; Ti 1.29 -1.39 -2.09; F -2.23 1.55 -1.06; F -2.23 -1.55 -1.06; F 0.53 3.09 -0.99; F 0.53 -3.09 -0.99; N -0.35 1.49 -3.34; N -0.35 -1.50 -3.34; F 3.21 1.61 -1.08; F 3.21 -1.61 -1.08; Ti -1.21 2.99 -2.26; Ti -1.21 -2.99 -2.26; N 2.23 0.00 -3.30"}, "rearranged structure": {"energy_over_the_lowest_site_eV": -1.157, "nearest_neighbours_A": "1 F at 1.61, 3 Ti at 2.44", "height_over_the_clean_slab's_outermost_atom_A": 0.68, "most_displaced_atom_of_the_slab": "F, by 2.28 Å, with its neighbours 1 Si at 1.61 Å", "adatom's_Bader_charge_e": 0.13, "adatom's_Hirshfeld_moment_muB": 0.0, "change_in_the_work_function_eV": 0.56, "atoms_around_the_adatom_A": "Si 0.00 0.00 0.00; F 0.00 0.00 1.61; Ti 0.82 -1.43 -1.80; Ti -1.65 0.00 -1.80; Ti 0.82 1.43 -1.80; F 0.01 3.12 -0.70; F -2.71 1.55 -0.70; F -2.71 -1.55 -0.70; F 2.70 1.57 -0.70; F 0.01 -3.12 -0.70; F 2.70 -1.57 -0.70; N -0.86 1.49 -2.99; N -0.86 -1.49 -2.99; N 1.72 0.00 -2.99; Ti -1.73 3.00 -1.92; Ti -1.73 -3.00 -1.92; Ti 3.46 0.00 -1.92"}}, "in_the_other_searches": {"rev-vdW-DF2": {"lowest site": {"nearest_neighbours_A": "1 F at 2.06, 1 F at 3.71, 3 F at 3.72, 2 F at 3.73, 2 Ti at 3.91, 1 Ti at 3.92", "size_of_the_adatom's_moment_muB": 1.49}, "saddle of the easiest hop": {"nearest_neighbours_A": "2 F at 2.97, 1 F at 3.54, 1 F at 3.79", "size_of_the_adatom's_moment_muB": 1.76}}}, "clean_surface": {"work_function_eV": {"r²SCAN+rVV10": 4.28, "rev-vdW-DF2": 4.67, "RPBE": 4.54}, "top_layer's_d_band_centre_from_the_Fermi_level_eV": {"r²SCAN+rVV10": {"Ti": 0.63}}}, "free_atom": {"moment_muB": {"r²SCAN+rVV10": 2.0, "rev-vdW-DF2": 2.0, "RPBE": 2.0}}, "notes_on_the_results": {"doubts": ["The search met a structure in which the atom has gone beneath the surface, or displaced or reacted with its atoms, and which is 1.16 eV lower in r²SCAN+rVV10 and 2.24 eV lower in rev-vdW-DF2. So any barriers are those of a metastable adatom, and the barrier to that structure, which wasn't calculated, may be lower.", "In rev-vdW-DF2 a path between sites that is lower than the hop leads down into a rearranged structure, on the corrected potential. It wasn't counted as a hop, so the atom may well sink or react before it hops, and no rates are given.", "The methods give the adatom unlike spins at its lowest site, with 0.0 μB in r²SCAN+rVV10 and 1.5 μB in rev-vdW-DF2."]}, "run_times": ["r²SCAN+rVV10 relaxation of a clean slab (108 atoms): 615 s on 16 vCPUs (AMD EPYC).", "search for sites and paths on the learned potential PET-MAD-S v1.6.0 (109 atoms): 248 s on 8 vCPUs (AMD EPYC).", "r²SCAN+rVV10 single points that steer the search in the DFT code, 2 runs (109 atoms): 14 s each on one H100.", "search for sites and paths on the learned potential PET-MAD-S v1.6.0, corrected to the DFT points so far, 7 runs (109 atoms): 110 to 545 s each on 8 vCPUs (AMD EPYC, Intel Xeon).", "r²SCAN+rVV10 points that settle a minimum, and its search for lower states, in the DFT code, 2 runs (109 atoms): 60 to 83 s each on one H100.", "search for sites between the caps, on the learned potential PET-MAD-S v1.6.0 (109 atoms): 63 s on 16 vCPUs (AMD EPYC).", "search for sites between the caps, on the learned potential PET-OMAD-S v1.0.0 (109 atoms): 53 s on 16 vCPUs (AMD EPYC).", "r²SCAN+rVV10 single point of a clean slab, with the search for lower states, in the DFT code (108 atoms): 613 s on 16 vCPUs (AMD EPYC).", "r²SCAN+rVV10 states of a free atom in the DFT code (1 atoms): 167 s on 8 vCPUs (AMD EPYC).", "rev-vdW-DF2 relaxation of a clean slab, 2 runs (108 atoms): 41 to 285 s each on 16 vCPUs (AMD EPYC).", "rev-vdW-DF2 single point of a clean slab, with the search for lower states, in the DFT code (108 atoms): 246 s on 16 vCPUs (AMD EPYC).", "rev-vdW-DF2 states of a free atom in the DFT code (1 atoms): 146 s on 8 vCPUs (AMD EPYC).", "rev-vdW-DF2 points that settle a minimum, and its search for lower states, in the DFT code, 5 runs (109 atoms): 70 to 220 s each on one H100.", "rev-vdW-DF2 single points that steer the search in the DFT code, 3 runs (109 atoms): 17 to 46 s each on one H100.", "rev-vdW-DF2 points that settle a saddle, and its search for lower states, in the DFT code, 5 runs (109 atoms): 147 to 238 s each on one H100.", "search for sites and paths on the learned potential PET-OMat-S v1.0.0, corrected to the DFT points so far, 5 runs (109 atoms): 295 to 1,189 s each on 8 vCPUs (AMD EPYC, Intel Xeon).", "RPBE relaxation of a clean slab, 2 runs (108 atoms): 29 to 284 s each on 16 vCPUs (AMD EPYC).", "RPBE single point of a clean slab, with the search for lower states, in the DFT code (108 atoms): 239 s on 16 vCPUs (AMD EPYC).", "RPBE states of a free atom in the DFT code (1 atoms): 94 s on 8 vCPUs (AMD EPYC 9755).", "RPBE points that settle a minimum, and its search for lower states, in the DFT code (109 atoms): 72 s on one H100.", "RPBE single points that steer the search in the DFT code (109 atoms): 18 s on one H100."]}